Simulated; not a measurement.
{"formula": "Sr3Rh2Ga4", "space_group": "C2/m", "property": "relaxed structure and formation energy", "method": {"name": "r²SCAN", "program": "dft", "known_error": "On alloys and other crystals with few anions or none in our tests, it missed measured formation enthalpies by 0.05 eV per atom and volumes by 1.5% on average. Its competing phases and elements may have used any of our builds. Put on one zero, their energies agreed within 0.13 meV per atom in nine of ten, but about one magnetic run in fifty ended in another state."}, "notes": ["A learned potential took the relaxation's first steps, and DFT finished it. No distortion of lower symmetry was looked for, except any that an order of spins or orbitals brings, so the crystal may be unstable against one.", "The hull is built from a list of measured and predicted phases of these elements, in the same method. Most of those were relaxed by a learned potential and then loosely by DFT, which in a few left the potential's cell as it was.", "In our tests the cohesive energies of 22 transition metals missed by 0.4 eV per atom on average, and a compound carries its elements' errors in proportion.", "The states at the Fermi level are averaged over about 0.1 eV.", "A label such as Sr1 counts that element's sites, in the structure's order.", "The formation energy is relative to fcc Sr (ferromagnetic in r²SCAN, unlike the real metal; the moments lower that metal by about 8 meV per Sr atom), fcc Rh and α-Ga.", "Our list of phases has no other structure of this formula, so none was compared."], "values": {"formation_energy_eV_per_atom": -0.596, "energy_above_hull_meV_per_atom": 70, "cohesive_energy_eV_per_atom": 3.67, "band_gap_eV": 0.0, "states_at_fermi_level_per_eV_per_atom": 0.56, "unenhanced_sommerfeld_coefficient_mJ_per_K2_per_mol_of_atoms": 1.31, "density_g_per_cm3": 5.82, "volume_Å3_per_atom": 23.71, "magnetic_order": "none", "dimensions_of_bonding": 3, "is_polar": false, "nearest_neighbours_Å": {"Rh–Ga": 2.45, "Sr–Rh": 3.24, "Sr–Ga": 3.25}, "neighbours": {"Sr1": "8 Ga (4 at 3.35 and 4 at 3.41 Å) and 4 Sr at 3.93 Å", "Sr2": "4 Rh (2 at 3.24, 1 at 3.25 and 1 at 3.47 Å), 8 Ga at 3.25 to 3.44 Å and 3 Sr (1 at 3.60 and 2 at 3.93 Å)", "Rh": "4 Ga (2 at 2.45 and 2 at 2.52 Å), 4 Sr (2 at 3.24, 1 at 3.25 and 1 at 3.47 Å) and 2 Rh at 3.31 Å", "Ga1": "3 Rh (2 at 2.45 and 1 at 2.52 Å) and 6 Sr at 3.33 to 3.44 Å", "Ga2": "1 Rh at 2.52 Å, 2 Ga at 2.72 Å and 6 Sr at 3.25 to 3.41 Å"}, "lowest_mixture_of_other_formulas": [{"formula": "SrRhGa", "space_group": "P4/nmm", "share_of_atoms": 0.667, "formation_energy_eV_per_atom": -0.699, "structure_is_from": "OQMD"}, {"formula": "SrGa2", "space_group": "P6/mmm", "share_of_atoms": 0.333, "formation_energy_eV_per_atom": -0.602, "structure_is_from": "the Materials Project"}], "energy_above_that_mixture_meV_per_atom": 70}, "structure": {"cell": {"a": 11.565, "b": 4.439, "c": 8.596, "beta": 104.76}, "sites": [["Sr", "2a", 0, 0, 0], ["Sr", "4i", 0.389, 0, 0.3103], ["Rh", "4i", 0.3038, 0, 0.6428], ["Ga", "4i", 0.1236, 0, 0.4054], ["Ga", "4i", 0.2752, 0, 0.9233]], "relaxed_in": "r²SCAN", "before_relaxation": {"source": "a calculated one from the Alexandria database", "space_group": "C2/m", "cell": {"a": 11.506, "b": 4.496, "c": 8.661, "beta": 104.45}, "sites": [["Sr", "2a", 0, 0, 0], ["Sr", "4i", 0.3877, 0, 0.3084], ["Rh", "4i", 0.3051, 0, 0.6414], ["Ga", "4i", 0.1193, 0, 0.4075], ["Ga", "4i", 0.2766, 0, 0.9221]]}}, "notes_on_the_results": {"notes": ["No lower state came from starting with parallel or opposed spins."]}, "run_times": {"relaxation_and_ground_state": ["The learned potential PET-MAD, first guess at the structure, which DFT may not use (9 atoms): 14 s on 4 vCPUs (AMD EPYC).", "r²SCAN single point, 4 runs (9 atoms): from 7 s (180 k-points, light settings) to 20 s (50 k-points, spin-polarised) on 4 vCPUs (AMD EPYC), summing to 60 s.", "r²SCAN single point, 8 runs: from 8 s (9 atoms, 180 k-points, spin-polarised, light settings) to 22 s (18 atoms, 90 k-points, spin-polarised, light settings) on 16 vCPUs (AMD EPYC), summing to 1.9 min.", "r²SCAN relaxation (9 atoms, 200 k-points, 6 steps): 13 s on 16 vCPUs (AMD EPYC).", "r²SCAN single point with band energies (9 atoms, 240 k-points, bands at 320 k-points): 20 s on 16 vCPUs (AMD EPYC).", "Together these used 44 vCPU-minutes."]}}